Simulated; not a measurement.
{"formula": "Cu2HgSnTe2S2", "space_group": "C2", "property": "effective masses", "method": {"name": "HSE06 with spin–orbit coupling and without phonons, as the bare bands' conductivity masses, averaged over each edge's carriers at 300 K", "program": "dft"}, "notes": ["Coordinates of k are in the reciprocal axes of the conventional cell.", "The remaining notes are on the crystal's structure and ground state.", "r²SCAN+rVV10 puts Cu's and Ag's filled d levels too high, so such a compound's gap is typically 0.6 to 1.1 eV too narrow, and can close."], "caution": "Some of these results are doubtful; see the notes after them.", "values": {"electron_mass_mₑ": 0.099, "electron_mass_in_the_lightest_direction_mₑ": 0.089, "electron_mass_in_the_heaviest_direction_mₑ": 0.11, "electron_density_of_states_mass_mₑ": 0.087, "effective_density_of_conduction_states_at_300_K_per_cm3": 6.4e+17, "hole_mass_mₑ": 0.63, "hole_mass_in_the_lightest_direction_mₑ": 0.46, "hole_mass_in_the_heaviest_direction_mₑ": 0.95, "hole_density_of_states_mass_mₑ": 0.58, "effective_density_of_valence_states_at_300_K_per_cm3": 1.1e+19}, "structure": {"cell": {"a": 12.928, "b": 5.87, "c": 5.886, "beta": 116}, "sites": [["Cu", "4c", 0.2498, 0, 0.3033], ["Hg", "2a", 0, 0.4863, 0], ["Sn", "2b", 0, 0.0386, 0.5], ["Te", "4c", 0.1473, 0.763, 0.8891], ["S", "4c", 0.1383, 0.251, 0.3928]], "relaxed_in": "r²SCAN+rVV10", "starting_structure": "a calculated one from the Open Quantum Materials Database"}, "ground_state": {"method": "r²SCAN+rVV10", "program": "dft", "energy_above_hull_meV_per_atom": 52, "magnetic_order": "none"}, "notes_on_the_results": {"notes": ["Electrons at 300 K, from the DFT code's levels in HSE06, with spin–orbit coupling. The sums are on a k-mesh of 73,920 points, which is filled where there are carriers. HSE06's levels were found at 158 distinct points, and give a gap of 0.48 eV. The electrons lie in one valley at Γ. Another minimum is 0.27 eV further from the gap, in two valleys at the zone-boundary point k = (0.5, 0.5, −0.5).", "Over all their valleys, the conductivity mass is 0.089 mₑ along b, 0.10 at 21° from a and 0.11 at 21° from the normal to the ab plane, with a harmonic mean of 0.099. The density-of-states mass is 0.087 mₑ, and so the complexity factor is 0.8, which is that mass over the conductivity mass's harmonic mean in all three directions, both unrounded, to the power 3/2. Among the calculated states within 0.1 eV of the edge, the next band lies at least 2.06 eV higher at the same wavevector.", "By our limits, HSE06 was made self-consistent on a thinned k-mesh here. In our tests such a mesh left light masses up to 7% off where the direct gap was under 0.8 eV.", "The least direct gap is only 0.48 eV. Light masses often go nearly as that gap, and then share HSE06's error in it. Their mean at 300 K can be well above the mass at the edge itself.", "Holes at 300 K, from the DFT code's levels in HSE06, with spin–orbit coupling. The sums are on a k-mesh of 11,616 points, which is filled where there are carriers. HSE06's levels were found at 362 distinct points, and give a gap of 0.48 eV. The holes lie in one valley at Γ.", "Over all their valleys, the conductivity mass is 0.46 mₑ at 23° from the normal to the ab plane, 0.64 along b and 0.95 at 23° from a, with a harmonic mean of 0.63. The density-of-states mass is 0.58 mₑ, and so the complexity factor is 0.9, which is that mass over the conductivity mass's harmonic mean in all three directions, both unrounded, to the power 3/2. Among the calculated states within 0.1 eV of the edge, the next band lies at least 0.05 eV lower at the same wavevector.", "The edge itself lies off its valley's centre, 0.01 eV nearer the gap, where the first two levels part. The distance to the next band is taken from their mean.", "The least direct gap is only 0.49 eV. Light masses often go nearly as that gap, and then share HSE06's error in it. Their mean at 300 K can be well above the mass at the edge itself."], "on_the_method": {"known_error": "We have no test on so narrow a gap, and in our tests on 15 crystals without moments and with gaps over 1 eV, HSE06's electron masses were typically 10% from the measured ones, while holes' are less sure."}}, "run_times": {"this_property": ["HSE06 single point with band energies, 2 runs (8 atoms, 75 k-points): 25 s (bands at 1 k-point) and 28 s (bands at 5 k-points) on 16 vCPUs (AMD EPYC).", "HSE06 single point (8 atoms, 75 k-points): 48 s on 16 vCPUs (AMD EPYC).", "r²SCAN single point with band energies, 2 runs (8 atoms, 32 k-points, bands at 87 k-points): 22 to 23 s each on 4 vCPUs (AMD EPYC).", "HSE06+SOC single point with band energies, 57 runs (8 atoms, 32 k-points): from 92 s (bands at 1 k-point) to 5.3 min (bands at 12 k-points) on 16 vCPUs (AMD EPYC), summing to 3.3 h.", "Together these used 53 vCPU-hours."]}}